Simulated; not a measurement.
{"formula": "Nb8V2Mo", "space_group": "C2/m", "property": "Bader charges", "method": {"name": "r²SCAN, with Bader's analysis of the density", "program": "our DFT code", "known_error": "In our tests on over 100 crystals, our DFT code's and VASP's mean charges of an element differed by 0.01 e in the median, and by about 0.3 e at most, in perchlorates, where our DFT code's match a calculation with all the electrons."}, "notes": ["Sites are numbered by element in the order of the structure's list, and are given only where an element's atoms differ by 0.05 e or more.", "A Bader charge is not an oxidation state: in a salt it's usually smaller, and in an alloy it also counts how the atoms share the space.", "Our own script averages the atoms' charges, and gives any maximum of the density on a bond between two like atoms of a non-metal or metalloid to those atoms.", "Electrons between the atoms, as in an electride, count as an atom's unless the density has a maximum there.", "The remaining notes are on the crystal's structure and ground state.", "A non-collinear magnetic order, of which none was calculated, may be lower.", "r²SCAN can give a metal moments that are too large, or that the real one lacks, and can choose the wrong order."], "structure": {"cell": {"a": 15.352, "b": 4.527, "c": 5.415, "beta": 89.65}, "sites": [["Nb", "4i", 0.0931, 0, 0.4443], ["Nb", "4i", 0.1824, 0, 0.903], ["Nb", "4i", 0.36, 0, 0.814], ["Nb", "4i", 0.4543, 0, 0.2664], ["V", "4i", 0.2727, 0, 0.3684], ["Mo", "2a", 0, 0, 0]], "relaxed_in": "r²SCAN", "starting_structure": "a calculated one from the Alexandria database"}, "values": {"mean_charges_e": {"Nb": 0.03, "V": 0.23, "Mo": -0.73}, "charges_of_unlike_sites_e": {"Nb1": 0.03, "Nb2": 0.02, "Nb3": -0.08, "Nb4": 0.17}, "mean_basin_volumes_Å3": {"Nb": 17.6, "V": 13.9, "Mo": 19.3}}, "ground_state": {"method": "r²SCAN", "program": "our DFT code", "energy_above_hull_meV_per_atom": 45, "magnetic_order": "antiferromagnetic"}, "run_times": {"this_property": ["Our DFT code, r²SCAN single point with Bader charges (22 atoms, 288 k-points, spin-polarised): 1.9 min on 16 vCPUs (AMD EPYC)."]}}